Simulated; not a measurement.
{"formula": "CdBeSe2", "space_group": "Pna2_1", "property": "dielectric response", "method": {"name": "r²SCAN perturbation theory, at 0 K", "program": "dft", "known_error": "In our tests against measurements, in r²SCAN, electronic permittivities of main-group and closed-shell compounds were typically 4% too high (65 crystals), and static ones under 20 were 4% off (85, mostly measured at room temperature)."}, "notes": ["The indices and the reflectance, at normal incidence, hold well below the gap and above the vibrations, and the polarisability is by Clausius and Mossotti's relation. A single permittivity is a mean over directions, and the single index and the reflectance follow from the mean electronic permittivity. The principal indices are listed lowest first, and the birefringence is their spread.", "Tensors have x along a and y in the plane of a and b, and a Born tensor is that of the atom at its site's listed position, with a row for each direction of the field. An element's sites are numbered in the structure's order.", "The listed frequencies are harmonic, at Γ and transverse, with each degenerate set given once. Stability away from Γ wasn't calculated.", "The static permittivity is for a cell that keeps its shape, so it leaves out any part from a piezoelectric strain.", "The remaining notes are on the crystal's structure and ground state.", "The gap in r²SCAN is typically 20 to 30% too narrow, by our tests."], "caution": "Some of these results are doubtful; see the notes after them.", "structure": {"cell": {"a": 6.785, "b": 8.032, "c": 6.525}, "sites": [["Cd", "4a", 0.0887, 0.1227, 0], ["Be", "4a", 0.0719, 0.6258, 0.0014], ["Se", "4a", 0.0534, 0.5982, 0.6575], ["Se", "4a", 0.109, 0.1518, 0.5961]], "relaxed_in": "r²SCAN", "starting_structure": "a calculated one from the Alexandria database"}, "values": {"static_permittivity": 9.31, "electronic_permittivity": 6.08, "ionic_permittivity": 3.24, "refractive_index": 2.47, "principal_refractive_indices": [2.423, 2.484, 2.488], "birefringence": 0.065, "reflectance_below_the_gap": 0.179, "electronic_polarisability_Å3_per_formula_unit": 13.3, "static_permittivity_tensor": [[8.99, 0, 0], [0, 9.26, 0], [0, 0, 9.69]], "electronic_permittivity_tensor": [[5.87, 0, 0], [0, 6.19, 0], [0, 0, 6.17]], "born_charges_e": [{"site": "Cd", "mean": 2.18, "tensor": [[2.07, -0.07, 0.07], [0.09, 2.2, 0.09], [-0.02, -0.1, 2.27]]}, {"site": "Be", "mean": 1.75, "tensor": [[1.77, 0.09, -0.05], [-0.11, 1.68, -0.14], [0.05, 0.12, 1.81]]}, {"site": "Se1", "mean": -1.97, "tensor": [[-1.72, -0.1, -0.06], [-0.12, -1.96, -0.17], [-0.07, -0.2, -2.25]]}, {"site": "Se2", "mean": -1.96, "tensor": [[-2.12, 0.17, 0.05], [0.14, -1.92, 0.09], [0.05, 0.08, -1.83]]}], "infrared_active_frequencies_cm-1": [50, 51, 60, 70, 74, 78, 107, 109, 121, 124, 146, 164, 172, 173, 180, 181, 182, 183, 189, 191, 195, 197, 201, 206, 418, 420, 433, 437, 456, 461, 462, 489, 500], "permittivity_that_each_adds": [0.0, 0.0, 0.02, 0.06, 0.01, 0.0, 0.39, 0.24, 0.28, 0.4, 0.02, 0.05, 0.01, 0.0, 0.18, 0.02, 0.0, 0.08, 0.12, 0.2, 0.02, 0.0, 0.0, 0.02, 0.03, 0.28, 0.01, 0.19, 0.1, 0.2, 0.08, 0.18, 0.04], "other_optical_frequencies_cm-1": [51, 65, 79, 122, 145, 164, 188, 190, 199, 444, 449, 489], "highest_polar_longitudinal_frequency_cm-1": 517}, "ground_state": {"method": "r²SCAN", "program": "dft", "energy_above_hull_meV_per_atom": 26, "magnetic_order": "none"}, "notes_on_the_results": {"notes": ["The k-mesh may be coarse for the vibrations. It wasn't refined further, since a small error in their forces would change the static permittivity by under 4%.", "Of the 3.24 that the ions add to the mean permittivity, 0.40 comes from the vibration at 124 cm⁻¹ (kinetic energy 55% Se and 40% Cd), 0.39 from that at 107 cm⁻¹ (53% Se and 41% Cd) and 0.28 from that at 420 cm⁻¹ (90% Be). The polar vibrations' mean frequency, weighted by what each adds and taken over inverse squares, is 157 cm⁻¹. That leaves out those under 107 cm⁻¹, which together add only 0.10.", "The lowest optical vibration's kinetic energy is 67% Cd and 33% Se, and the highest one's 96% Be."]}, "run_times": {"this_property": ["r²SCAN DFPT Γ-point phonons, permittivity and Born charges with their ground state (16 atoms, 48 k-points, further k-points of its own for the field's response): 2.9 min on 16 vCPUs (AMD EPYC)."]}}